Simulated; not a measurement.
{"formula": "Na2HfSi2O7", "space_group": "P-1", "property": "point defect", "of": {"defect": "interstitial H"}, "method": {"name": "HSE06 supercell at one k-point, with the atoms held where r²SCAN left them after a search in PBEsol, and corrected for its size", "program": "VASP 6.6.1, with our DFT code for the band gap and the permittivities, and pydefect 0.10.1 for the correction", "known_error": "Hydrogen's levels were 0.09 eV from measured ones on average in eight semiconductors, though in wide gaps it came out deep where a shallow state is also seen."}, "notes": ["Charges from +1 to −1 were calculated, in a supercell of 96 atoms whose images lie 10.6 Å apart. There, at one mean-value k-point, away from Γ, VASP relaxed eleven defect structures with PBEsol, and then, with r²SCAN, the best at each charge that the defect held. A relaxation stops, often at its first step in the second functional, once it is predicted to gain under 4 meV more in the first or 8 meV in the second, and that gain is counted. One that runs out of steps may have up to 50 meV left. The size correction (after Kumagai and Oba) uses a static permittivity of 8.0 to 12.0 by axis.", "VASP then ran HSE06 on three of the defect's structures and on the perfect cell, with the atoms held. Those are the states that were stable in r²SCAN or might become so, and the hybrid hasn't tested any other charge. The valence-band top is the perfect cell's highest level, moved by r²SCAN's step from its k-point to the true top, and the gap of 6.5 eV is HSE06's by our DFT code. These values leave out spin–orbit coupling, which hardly changes the ground state's gap.", "Only its likeliest places were calculated, so a lower one may have been missed. Only the nearest neighbours are listed, so longer bonds may be left out.", "The remaining notes are on the crystal's structure and ground state.", "The gap in r²SCAN is typically 20 to 30% too narrow, by our tests."], "caution": "Some of these results are doubtful; see the notes after them.", "values": {"host_band_gap_eV": 6.48, "stable_charges": [1, -1], "transition_levels": [{"charges": "+1/-1", "above_valence_band_eV": 4.45, "below_conduction_band_eV": 2.03}]}, "structure": {"cell": {"a": 5.43, "b": 6.558, "c": 8.839, "alpha": 70.98, "beta": 87.72, "gamma": 86.04}, "sites": [["Na", "2i", 0.2399, 0.3875, 0.1057], ["Na", "2i", 0.2604, 0.1539, 0.5072], ["Hf", "2i", 0.2783, 0.7925, 0.2725], ["Si", "2i", 0.1867, 0.5606, 0.6643], ["Si", "2i", 0.2737, 0.8516, 0.8549], ["O", "2i", 0.0363, 0.0092, 0.7863], ["O", "2i", 0.0978, 0.5062, 0.326], ["O", "2i", 0.2196, 0.6139, 0.8348], ["O", "2i", 0.2167, 0.7804, 0.5138], ["O", "2i", 0.3218, 0.7849, 0.0438], ["O", "2i", 0.3879, 0.3713, 0.6627], ["O", "2i", 0.4738, 0.0701, 0.2463]], "relaxed_in": "r²SCAN", "starting_structure": "a calculated one from the Materials Cloud three-dimensional crystals database, as copied in the data set Massive Atomic Diversity"}, "ground_state": {"method": "r²SCAN", "program": "our DFT code", "energy_above_hull_meV_per_atom": 0, "magnetic_order": "none"}, "notes_on_the_results": {"notes": ["As the Fermi level rises through the gap, the defect's charge goes from +1 to −1. (+1/−1) lies 4.45 eV above the valence-band top and 2.03 eV below the conduction-band bottom. It takes more than one electron at once (negative U), and there the charge 0 lies 1.11 eV higher.", "Counting from the valence-band top, the study from r²SCAN's energies, in the same gap, has (+1/−1) at 4.33 eV.", "At a charge of +1, it has 1 O at 1.07 Å. At a charge of −1, it has 1 Si at 1.59 Å and 1 Hf at 2.17 Å.", "HSE06 often makes so wide a gap too narrow, by a few tenths of an eV or, in the widest, by over 2 eV, so levels may lie further from one edge or both than is given, and one just inside the true gap may be missed."]}, "run_times": {"this_property": ["Our DFT code, r²SCAN single point (24 atoms, 45 k-points): 7 s on 16 vCPUs (AMD EPYC).", "Our DFT code, HSE06 single point (24 atoms, 18 k-points): 53 s on 16 vCPUs (AMD EPYC).", "Our DFT code, r²SCAN single point with band energies (24 atoms, 72 k-points, bands at 4 k-points): 9 s on 16 vCPUs (AMD EPYC).", "Our DFT code, r²SCAN DFPT Γ-point phonons, permittivity and Born charges with their ground state (24 atoms, 45 k-points, further k-points of its own for the field's response): 70 s on 16 vCPUs (AMD EPYC).", "pydefect, finite-size charge corrections, 13 runs: 2 to 3 s each on 4 vCPUs, summing to 30 s.", "Its runs, timed or not, include those on the perfect crystal, and the semilocal search for the defect's structures."]}}